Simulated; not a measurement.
{"formula": "LaTaN3", "space_group": "C2/m", "property": "band gap", "method": {"name": "HSE06, without phonons or spin–orbit coupling, but for the values that name the coupling", "program": "dft", "known_error": "In our tests on 150 semiconductors to which it gave 1 to 4 eV, HSE06 missed the measured gap by 0.3 eV on average, and was up to about 1 eV too narrow in ionic ones."}, "notes": ["The change that spin–orbit coupling makes to the gap is from HSE06 made self-consistent with it.", "Coordinates of k are in the reciprocal axes of the conventional cell."], "caution": "The crystal's structure or ground state is in some doubt; see the notes after the results.", "structure": {"cell": {"a": 11.866, "b": 4.003, "c": 6.441, "beta": 104.26}, "sites": [["La", "4i", 0.1186, 0, 0.3364], ["Ta", "4i", 0.3492, 0, 0.1174], ["N", "4i", 0.1697, 0, 0.9748], ["N", "4i", 0.3389, 0, 0.4051], ["N", "4i", 0.4762, 0, 0.8814]], "relaxed_in": "r²SCAN", "starting_structure": "a calculated one from the Alexandria database"}, "values": {"band_gap_eV": 1.81, "gap_type": "indirect", "valence_top_at": "zone-boundary point k = (0.5, 0.5, −0.5)", "conduction_bottom_at": "zone-boundary point k = (0.5, 0.5, 0)", "least_direct_gap_eV": 2.03, "least_direct_gap_at": "zone-boundary point k = (0.5, 0.5, 0)", "band_gap_with_spin_orbit_eV": 1.82, "least_direct_gap_with_spin_orbit_eV": 2.03}, "ground_state": {"method": "r²SCAN", "program": "dft", "energy_above_hull_meV_per_atom": 89, "band_gap_eV": 1.16, "band_gap_with_spin_orbit_eV": 1.16, "magnetic_order": "none"}, "notes_on_the_results": {"notes": ["The remaining notes are on the crystal's structure and ground state.", "Another structure of this formula, one from the Materials Project in space group P2_1/c, lies 29 meV per atom below the crystal."]}, "run_times": {"this_property": ["HSE06 single point with band energies, 2 runs (10 atoms): 15 s (30 k-points, bands at 2 k-points) and 33 s (135 k-points, bands at 3 k-points) on 16 vCPUs (Intel Xeon).", "HSE06+SOC single point with band energies (10 atoms, 30 k-points, bands at 2 k-points): 1.8 min on 16 vCPUs (Intel Xeon).", "Together these used 41 vCPU-minutes."]}}